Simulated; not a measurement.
{"formula": "LuBi(BO3)2", "space_group": "R-3", "property": "point defect", "of": {"defect": "F on O's site"}, "method": {"name": "HSE06 supercell at one k-point, with the atoms held where r²SCAN left them after a search in PBEsol, and corrected for its size", "program": "VASP 6.6.1, with our DFT code for the band gap and the permittivities, and pydefect 0.10.1 for the correction"}, "notes": ["Charges from +1 to −3 were calculated, in a supercell of 60 atoms whose images lie 9.5 Å apart. There, at one mean-value k-point, away from Γ, VASP relaxed 18 defect structures with PBEsol, and then, with r²SCAN, the best at each charge that the defect held. A relaxation stops, often at its first step in the second functional, once it is predicted to gain under 4 meV more in the first or 8 meV in the second, and that gain is counted. One that runs out of steps may have up to 50 meV left. The size correction (after Kumagai and Oba) uses a static permittivity of 17.0 to 19.6 by axis.", "A charge more negative than −1 would be unusual for this defect, and isn't counted. Its last electrons may be trapped on the host's atoms beside it.", "In such a compound of Bi, HSE06's gap may be too wide as well as too narrow, and the levels' depths err with it.", "The remaining notes are on the crystal's structure and ground state.", "With spin–orbit coupling a gap in r²SCAN is usually too narrow, so it needn't be nearer the real one than the gap without."], "caution": "Some of these results are doubtful; see the notes after them.", "structure": {"cell": {"a": 5.025, "c": 16.617}, "sites": [["Lu", "3a", 0, 0, 0], ["Bi", "3b", 0, 0, 0.5], ["B", "6c", 0, 0, 0.2528], ["O", "18f", 0.0215, 0.2844, 0.7473]], "relaxed_in": "r²SCAN", "starting_structure": "a calculated one, made by putting other elements into a structure from the Materials Project or the Crystallography Open Database and relaxing it with the learned potential PET-OMat"}, "values": {"host_band_gap_eV": 5.25, "stable_charges": null, "transition_levels": [{"charges": "+1/-1", "above_valence_band_eV": null, "below_conduction_band_eV": null}]}, "ground_state": {"method": "r²SCAN", "program": "our DFT code", "energy_above_hull_meV_per_atom": 11, "magnetic_order": "none"}, "notes_on_the_results": {"notes": ["VASP then ran HSE06 on five of the defect's structures and on the perfect cell, with the atoms held. Those are the states that were stable in r²SCAN or might become so, and the hybrid hasn't tested any other charge. The valence-band top is the perfect cell's highest level, moved by r²SCAN's step from its k-point to the true top, and the gap of 5.2 eV is HSE06's by our DFT code. These values leave out spin–orbit coupling, which narrows the ground state's gap by 0.92 eV.", "The study in r²SCAN has these doubts. At a charge of −1, but for the move of the conduction-band bottom to HSE06's, electrons are bound hardly more deeply than in the perfect crystal, if at all, and may lie on the host. So that charge isn't counted. At a charge of −3, but for the move of the conduction-band bottom to HSE06's, electrons are bound hardly more deeply than in the perfect crystal, if at all, and may lie on the host. So that charge isn't counted. Whether a charge more negative than +1 is stable isn't known, since that turns on an energy that this method can't give. The hybrid ran only on its structures, so a level beside a charge of −1 and −3 isn't settled here either.", "As the Fermi level rises through the gap, the defect's charge seems to go from +1 to −1, then −3. (+1/−1) isn't settled, and came out 3.89 eV above the valence-band top and 1.35 eV below the conduction-band bottom. It takes more than one electron at once, but there the charge 0 lies 0.05 eV higher, so near that a negative U isn't shown. (−1/−3) isn't settled, and came out 4.38 eV above the valence-band top and 0.87 eV below the conduction-band bottom. It takes more than one electron at once (negative U), and there the charge −2 lies 0.25 eV higher.", "Counting from the valence-band top, the study from r²SCAN's energies, in the same gap, has (+1/−1) at 3.84 eV; (−1/−3) at 4.26 eV. Not all of that study's levels are settled.", "At a charge of +1, it has 1 B at 1.44 Å, where O had 1 B at 1.38 Å. At a charge of −1, it has 1 B at 1.44 Å, where O had 1 B at 1.38 Å, and lies 1.4 Å off the site, and 2 O atoms have moved 0.7 to 0.8 Å off their sites. At a charge of −3, it has 1 Lu at 2.14 Å, 1 B at 2.17 Å, 1 Bi at 2.40 Å and 3 O at 2.44 to 2.52 Å, where O had 1 B at 1.38 Å and 1 Lu at 2.22 Å (of which 1 B is now 3.04 Å away), and lies 2.1 Å off the site, and one Bi atom has moved 1.0 Å towards the defect's site.", "At a charge of −3 at least one starting structure didn't settle, or rearranged the whole cell, and is left out.", "At a charge of −3 it has moved so far that it is really an interstitial beside a vacancy. Only the nearest neighbours are listed, so longer bonds may be left out.", "The remaining notes are on the crystal's structure and ground state.", "Without spin–orbit coupling, a wide gap in r²SCAN of an oxide of Bi is typically within about 10% of the measured edge of absorption."], "on_the_method": {"known_error": "Twenty donors' levels were 0.13 eV from measured ones on average, but the eight deeper than 0.1 eV were 0.3 off and the worst 1.2."}}, "run_times": {"this_property": ["Our DFT code, r²SCAN single point (10 atoms, 81 k-points): 4 s on 4 vCPUs (Intel Xeon).", "Our DFT code, HSE06 single point with band energies (10 atoms, 50 k-points, bands at 2 k-points): 34 s on 16 vCPUs (Intel Xeon).", "Our DFT code, r²SCAN single point with band energies (10 atoms, 196 k-points, bands at 4 k-points): 22 s on 4 vCPUs (Intel Xeon).", "Our DFT code, r²SCAN DFPT Γ-point phonons, permittivity and Born charges with their ground state (10 atoms, 81 k-points, further k-points of its own for the field's response): 17 s on 16 vCPUs (Intel Xeon).", "pydefect, finite-size charge corrections, 25 runs: 2 to 4 s each on 4 vCPUs, summing to 57 s.", "Its runs, timed or not, include those on the perfect crystal, and the semilocal search for the defect's structures."]}}